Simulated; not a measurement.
{"formula": "CsK2Ho(PO4)2", "space_group": "P-3m1", "property": "point defect", "of": {"defect": "N on O's site", "site": ["O", "6i", 0.1849, 0.8151, 0.6624]}, "method": {"name": "DD-RSH-CAM supercell at one k-point, with the atoms held where r²SCAN left them after a search in PBEsol, and corrected for its size", "program": "VASP 6.6.1, with our DFT code for the band gap and the permittivities, and pydefect 0.10.1 for the correction", "known_error": "Four deep acceptors' levels were 0.4 to 1.2 eV deeper than measured."}, "notes": ["Charges from +1 to −1 were calculated, in a supercell of 56 atoms whose images lie 9.8 Å apart. There, at one mean-value k-point, away from Γ, VASP relaxed eleven defect structures with PBEsol, and then, with r²SCAN, the best at each charge that the defect held. A relaxation stops, often at its first step in the second functional, once it is predicted to gain under 4 meV more in the first or 8 meV in the second, and that gain is counted. One that runs out of steps may have up to 50 meV left. The size correction (after Kumagai and Oba) uses a static permittivity of 8.0 to 8.7 by axis. Of two sites it is on the one that is lowest at a charge of −1, by 0.66 eV in PBEsol. Its other charges were started only there, and on another site its levels may differ.", "Each charge's spin was chosen at a k-point that splits degenerate levels, and in PBEsol unless another came close there, so a higher one may be the true one. Only the nearest neighbours are listed, so longer bonds may be left out.", "The remaining notes are on the crystal's structure and ground state.", "Ho is calculated as trivalent, with its 4f electrons held in the core, so their moment and levels are left out. Its PAW file is pslibrary's, regenerated with an added f projector that was set by agreement with VASP.", "The gap in r²SCAN is usually too narrow, but the 4f levels that are left out, above all Pr's and Tb's, can really lie inside a wide gap, and make the real one narrower still."], "caution": "Some of these results are doubtful; see the notes after them.", "values": {"host_band_gap_eV": 9.28, "stable_charges": [1, 0, -1], "transition_levels": [{"charges": "+1/0", "above_valence_band_eV": 2.99, "below_conduction_band_eV": 6.29}, {"charges": "0/-1", "above_valence_band_eV": 4.62, "below_conduction_band_eV": 4.66}]}, "structure": {"cell": {"a": 5.651, "c": 7.955}, "sites": [["Cs", "1a", 0, 0, 0], ["K", "2d", "1/3", "2/3", 0.254], ["Ho", "1b", 0, 0, 0.5], ["P", "2d", "1/3", "2/3", 0.7313], ["O", "2d", "1/3", "2/3", 0.9214], ["O", "6i", 0.1849, 0.8151, 0.6624]], "relaxed_in": "r²SCAN", "starting_structure": "a measured one from the Crystallography Open Database"}, "ground_state": {"method": "r²SCAN", "program": "our DFT code", "energy_above_hull_meV_per_atom": 0, "magnetic_order_without_4f_moments": "none"}, "notes_on_the_results": {"notes": ["VASP then ran DD-RSH-CAM on three of the defect's structures and on the perfect cell, with the atoms held. Those are the states that were stable in r²SCAN or might become so, and the hybrid hasn't tested any other charge. The valence-band top is the perfect cell's highest level, moved by r²SCAN's step from its k-point to the true top, and the gap of 9.3 eV is DD-RSH-CAM's by our DFT code. The 4f electrons of Ho are held in the core, so any band edge, level or trapping that they would bring is left out. DD-RSH-CAM's share of exact exchange falls from 100% at short range to 37% at long range, which is the inverse of the crystal's electronic permittivity, and is half way between at 0.3 Å.", "As the Fermi level rises through the gap, the defect's charge goes from +1 to 0, then −1. (+1/0) lies 2.99 eV above the valence-band top and 6.29 eV below the conduction-band bottom. (0/−1) lies 4.62 eV above the valence-band top and 4.66 eV below the conduction-band bottom.", "Counting from the valence-band top, the study from r²SCAN's energies, in HSE06's gap of 6.8 eV, has (+1/0) at 1.18 eV; (0/−1) at 2.72 eV. That puts (+1/0) 5.62 eV and (0/−1) 4.08 eV below HSE06's conduction-band bottom.", "At a charge of −1, it has 1 P at 1.56 Å and 1 Ho at 2.14 Å, where O had 1 P at 1.55 Å and 1 Ho at 2.22 Å. At a charge of 0, with one unpaired electron and 78% of the atoms' spin on one N, it has 1 P at 1.61 Å and 1 Ho at 2.30 Å, where O had 1 P at 1.55 Å and 1 Ho at 2.22 Å. At a charge of +1, with two unpaired electrons and 77% of the atoms' spin on one N, it has 1 P at 1.66 Å and 1 Ho at 2.46 Å, where O had 1 P at 1.55 Å and 1 Ho at 2.22 Å.", "At a charge of +1, DD-RSH-CAM leaves a force of 2.5 eV/Å, net of any in the perfect cell, on an atom, so that state might gain up to some tenths of an eV by relaxing.", "In the study in r²SCAN, the last hole at a charge of +1 is bound hardly more deeply, if at all, than one that traps itself in the perfect crystal, which gains 1.04 eV with its self-interaction avoided. So it may belong or pass to the host, and that charge may not be stable. In our tests on nine oxides of Zn, Cd or main-group metals, DD-RSH-CAM's gap was always wider than the measured one, by 0.7 eV on average. So this gap may be too wide, and levels may lie nearer one edge or both than is given."]}, "run_times": {"this_property": ["Our DFT code, r²SCAN DFPT permittivity and Born charges with their ground state (14 atoms, 48 k-points): 30 s on 16 vCPUs (AMD EPYC).", "Our DFT code, RPA@r²SCAN dielectric matrix at one q-point with its ground state (14 atoms, 4 k-points, 918 empty bands, 150 eV screening cutoff): 7 s on 16 vCPUs (AMD EPYC).", "Our DFT code, DD-RSH-CAM single point (14 atoms, 36 k-points): 15 s on 16 vCPUs (AMD EPYC).", "Our DFT code, DD-RSH-CAM's screened stand-in single point with band energies (14 atoms, 36 k-points, bands at 1 k-point): 41 s on 16 vCPUs (Intel Xeon).", "Our DFT code, r²SCAN single point (14 atoms, 48 k-points): 7 s on 4 vCPUs (AMD EPYC).", "Our DFT code, HSE06 single point with band energies (14 atoms, 36 k-points, bands at 1 k-point): 33 s on 16 vCPUs (AMD EPYC).", "Our DFT code, r²SCAN single point with band energies (14 atoms, 100 k-points, bands at 4 k-points): 12 s on 4 vCPUs (AMD EPYC).", "Our DFT code, r²SCAN DFPT Γ-point phonons, permittivity and Born charges with their ground state (14 atoms, 48 k-points): 2.5 min on 16 vCPUs (AMD EPYC).", "pydefect, finite-size charge corrections, 12 runs: 2 to 3 s each on 4 vCPUs, summing to 30 s.", "Its runs, timed or not, include those on the perfect crystal, and the semilocal search for the defect's structures."]}}